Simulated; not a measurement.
{"formula": "Ta4Cu3", "space_group": "P6/mmm", "property": "relaxed structure and formation energy", "method": {"name": "r²SCAN", "program": "dft", "known_error": "On alloys and other crystals with few anions or none in our tests, it missed measured formation enthalpies by 0.05 eV per atom and volumes by 1.5% on average. Its competing phases and elements may have used one too. Put on one zero, their energies agreed within 0.13 meV per atom in nine of ten, but about one magnetic run in fifty ended in another state."}, "notes": ["A learned potential took the relaxation's first steps, and DFT finished it. No distortion of lower symmetry was looked for, except any that an order of spins or orbitals brings, so the crystal may be unstable against one.", "The values with spin–orbit coupling rest on a further run, with no atom moved. All the others leave it out.", "The hull is built from a list of measured and predicted phases of these elements, in the same method. Most of those were relaxed by a learned potential and then loosely by DFT, which in a few left the potential's cell as it was.", "In our tests the cohesive energies of 22 transition metals missed by 0.4 eV per atom on average, and a compound carries its elements' errors in proportion.", "The states at the Fermi level are averaged over about 0.1 eV.", "A label such as Ta1 counts that element's sites, in the structure's order.", "The formation energy is relative to bcc Ta and fcc Cu.", "Our list of phases has no other structure of this formula, so none was compared."], "structure": {"cell": {"a": 4.926, "c": 5.043}, "sites": [["Ta", "2c", "1/3", "2/3", 0], ["Ta", "2e", 0, 0, 0.2425], ["Cu", "3g", 0.5, 0, 0.5]], "relaxed_in": "r²SCAN", "before_relaxation": {"source": "a calculated one from the Alexandria database", "space_group": "P6/mmm", "cell": {"a": 4.953, "c": 5.106}, "sites": [["Ta", "2c", "1/3", "2/3", 0], ["Ta", "2e", 0, 0, 0.2426], ["Cu", "3g", 0.5, 0, 0.5]]}}, "values": {"formation_energy_eV_per_atom": 0.019, "energy_above_hull_meV_per_atom": 25, "cohesive_energy_eV_per_atom": 6.2, "band_gap_eV": 0.0, "states_at_fermi_level_per_eV_per_atom": 0.68, "unenhanced_sommerfeld_coefficient_mJ_per_K2_per_mol_of_atoms": 1.6, "density_g_per_cm3": 14.33, "volume_Å3_per_atom": 15.14, "magnetic_order": "none", "formation_energy_with_spin_orbit_eV_per_atom": 0.02, "band_gap_with_spin_orbit_eV": 0.0, "states_at_fermi_level_with_spin_orbit_per_eV_per_atom": 0.65, "dimensions_of_bonding": 3, "is_polar": false, "nearest_neighbours_Å": {"Ta–Ta": 2.45, "Cu–Cu": 2.46}, "neighbours": {"Ta1": "9 Ta (3 at 2.84 and 6 at 3.10 Å) and 6 Cu at 2.89 Å", "Ta2": "8 Ta (1 at 2.45, 1 at 2.60 and 6 at 3.10 Å) and 6 Cu at 2.78 Å", "Cu": "4 Cu at 2.46 Å and 8 Ta (4 at 2.78 and 4 at 2.89 Å) [icosahedron]"}, "lowest_mixture_of_other_formulas": [{"formula": "Ta", "space_group": "P-42_1m", "share_of_atoms": 0.571, "formation_energy_eV_per_atom": -0.01, "lies_below_the_elements_reference": true, "structure_is_from": "the Materials Project"}, {"formula": "Cu", "share_of_atoms": 0.429}], "energy_above_that_mixture_meV_per_atom": 25}, "notes_on_the_results": {"notes": ["The relaxed crystal is itself among the listed phases, one from Alexandria.", "No lower state came from starting with parallel or opposed spins."]}, "run_times": {"relaxation_and_ground_state": ["The learned potential PET-MAD, first guess at the structure, which DFT may not use (7 atoms): 13 s on 4 vCPUs (AMD EPYC).", "r²SCAN single point, 12 runs: from 4 s (7 atoms, 392 k-points, light settings) to 23 s (14 atoms, 196 k-points, spin-polarised, light settings) on 4 vCPUs (AMD EPYC), summing to 2.2 min.", "r²SCAN single point, 2 runs (14 atoms, spin-polarised, light settings): 11 s (168 k-points) and 12 s (192 k-points) on 16 vCPUs (AMD EPYC).", "r²SCAN relaxation (7 atoms, 8×8×8 k-mesh, 5 steps): 14 s on 4 vCPUs (AMD EPYC).", "r²SCAN single point with band energies (7 atoms, 8×8×8 k-mesh, bands at 171 k-points): 15 s on 4 vCPUs (AMD EPYC).", "r²SCAN single point with density of states (7 atoms, 6×6×6 k-mesh, 12×12×12 k-mesh for the density of states): 10 s on 4 vCPUs (AMD EPYC).", "r²SCAN+SOC single point with density of states (7 atoms, 6×6×6 k-mesh, 12×12×12 k-mesh for the density of states): 16 s on 16 vCPUs (AMD EPYC).", "Together these used 23 vCPU-minutes."]}}